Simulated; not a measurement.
{"fragment": "Ir(C2H4)Cp", "formula": "IrC7H9", "covered_by": "CO*, 8 in the cell, or 4.4 a nm²", "abbreviations": {"Cp": "cyclopentadienyl, C5H5"}, "face": "Ir(211)", "about": "Part of a network of reactions for the thermal atomic layer deposition of Ir on itself. The slab was cut from the crystal at rev-vdW-DF2's lattice (a = 3.859 Å), and is 8.5 Å thick, with its lowest 50% of atoms held. It has (111) terraces three atoms wide, between (100) steps. In rev-vdW-DF2's tests of this slab with Cl, CO and an adatom, a finer k-mesh than the energies' moved an energy of adsorption by up to 0.008 eV (0.4%), a wider cell (where the site was the same) by 0.009 eV (0.5%), and more held layers by 0.02 eV (1.2%), where the percentages are of those energies' mean size.", "method": "Plane-wave PAW DFT in our DFT code. rev-vdW-DF2 made the structures and vibrations, from starts that learned potentials proposed, and r²SCAN+rVV10, optB88-vdW and RPBE are single points on those structures. optB88-vdW is close kin to rev-vdW-DF2, so their agreement shows little. RPBE has no dispersion, so it binds large fragments too weakly, to the slab and to each other. A star marks what is adsorbed. Energies are electronic, with no zero-point energy unless they say so. PET-MAD ran with D3 dispersion. The slab is Ir120, with its lowest 60 atoms held, in a cell of 1.82 nm² by 25 Å, with a dipole correction. Its k-mesh is 2×2 shifted for structures and 2×2 shifted for energies, which are extrapolated from a Gaussian smearing of 0.2 eV. Each energy had a search for lower electronic states. rev-vdW-DF2's also tested for a magnet, and the other methods have spin only where it found one. In a bond or a structure the slab's atoms are marked (s) and the layer's (l), and z is from the slab's highest atom under the layer alone. Atoms count as bonded within 1.22 times the sum of their covalent radii plus 0.1 Å, and hollows of different stacking aren't told apart. Wavenumbers are with the slab held still, so by the reduced mass the stretch of a bond to one of its atoms is too low, by up to about half where that atom is much the lighter. The layer is held still too, so the stretch of a heavy atom's bond to one of its light atoms can be several times too low. The layer's copies are spectators, and whatever the equation names is added to them. Every structure has that same count, which stay whole on the slab but are arranged anew, and its energy is taken against the layer alone, as its own search arranged it, which needn't be the lowest way. What is added can squeeze the spectators into the rest of a small cell, which can cost more than on a wide face at this coverage. Only a metal atom that is added, bare or in a complex, may bond to spectators, and not if one of its ligands is their like. Any other bond to one counts as another species, and so as another step. Whether such a layer would form, or last at a process's temperature, isn't tested here.", "the_layer_alone_in_rev-vdW-DF2": {"copies_by_their_bonds": {"C to 1 Ir": 5, "C to 2 Ir": 3}}, "known_errors": ["Against 9 binding energies of H, O and small molecules on Ru, Rh and Ir, derived from measurements, the mean absolute error was 0.33 eV (29% of the mean size) in rev-vdW-DF2, 0.49 (43%) in r²SCAN+rVV10, 0.33 (29%) in optB88-vdW and 0.29 (25%) in RPBE. In rev-vdW-DF2, all of them were too strong. RPBE's error is mostly that of NH₃ and two alkanes, which it binds too weakly or not at all. In rev-vdW-DF2, 7 differences between them of over 0.2 eV (0.61 on average) were 25% off, and 100% had the right sign. So rev-vdW-DF2 missed our pass mark (0.2 eV and 25%, with differences under 50% off and 85% right in sign). Trends between faces are barely tested. No measured case had a halogen, a precursor or a large ligand, or was on Mo or a compound.", "In all 26 whole reactions that were checked against tabulated enthalpies (of metal halides, carbonyls and RuO₄), all four methods put the way from the gaseous precursor to the film too far uphill, by a mean 1.6 to 1.9 eV a molecule (47% to 57% of the mean size). Their spread doesn't show this error, and how it's shared among the steps is unknown.", "That check is of clean faces. Among spectators only two values were checked, water's binding among O on Ru and CO's barrier to burning among O on Rh (with 0.44 of a layer, against the measured 0.5), and the mean absolute error was 0.18 eV (20% of the mean size) in rev-vdW-DF2, 0.33 (37%) in r²SCAN+rVV10, 0.18 (21%) in optB88-vdW and 0.27 (30%) in RPBE. These are too few for a pass.", "A lower arrangement may exist. A fragment that is no step's reactant has seldom had such a start.", "Of 161 random states and tops on covered faces, a search twice as long from another seed found one lower by over 0.1 eV for 29 (18%), by 1.12 eV at most, and only a higher one for 25. It found one for 1 of the 2 that had none.", "In 14 random cases with no spin in the narrower cells, VASP's r²SCAN+rVV10 gave the saddles' heights over their two ends within 0.008 eV of this program's on average (1.0% of their mean size), and 0.04 eV at worst."], "search": "The learned potential PET-MAD relaxed 66 starts, and then 32 changes to the lowest. Some were set aside, as it broke up (5 starts). Another learned potential relaxed the lowest again. DFT relaxed 4 of the proposed structures.", "reaction": "Ir(solid) + 7 CH4(g) → Ir(C2H4)(Cp)* + 9.5 H2(g)", "its_energy_eV": {"covered": {"rev-vdW-DF2": 5.4, "r²SCAN+rVV10": 5.8, "optB88-vdW": 5.41, "RPBE": 8.54, "range": "3.14 eV, 50% of their mean size (0.40 eV without RPBE)", "signs": "agree"}, "clean": {"rev-vdW-DF2": 4.96, "r²SCAN+rVV10": 5.41, "optB88-vdW": 5.05, "RPBE": 7.56}}, "rise_from_the_clean_face_eV": {"rev-vdW-DF2": 0.44, "r²SCAN+rVV10": 0.38, "optB88-vdW": 0.35, "RPBE": 0.98, "range": "0.63 eV, 117% of their mean size (0.09 eV without RPBE)", "signs": "agree"}, "in_rev-vdW-DF2": {"bonded": "Ir to 5 Ir; C to 1 Ir (×4)", "bonded_on_the_clean_face": "Ir to 5 Ir; C to 1 Ir (×4)", "bonds_to_the_slab_Å": {"Ir1–Ir(s)": [2.6, 2.65, 2.66, 2.69, 2.78], "C8–Ir(s)": [2.2], "C10–Ir(s)": [2.07], "C12–Ir(s)": [2.23], "C14–Ir(s)": [2.15]}, "own_bonds_Å": {"Ir1–C2": 2.16, "Ir1–C5": 2.17, "C2–C5": 1.42, "C8–C10": 1.49, "C10–C12": 1.5, "C12–C14": 1.5, "Ir1–C16": 2.11, "C8–C16": 1.5, "C14–C16": 1.52}, "bader_charge_e": 0.0, "bader_charges_e": {"Ir1": 0.27, "C2": -0.1, "C5": -0.1, "C8": -0.1, "C10": -0.11, "C12": -0.08, "C14": -0.1, "C16": -0.09}, "work_function_eV": {"the_layer_alone": 6.37, "with_it": 5.71}, "wavenumbers_cm-1": "65 96 107 125 140 196 206 208 271 350 379 390 440 471 591 614 693 727 732 797 823 854 861 879 906 921 936 940 959 973 988 1032 1063 1175 1176 1182 1188 1208 1252 1260 1417 1472 2940 2951 2963 2978 2990 3000 3032 3083 3133", "to_the_nearest_spectators_Å": ["H7–O(l) 2.38", "H11–C(l) 2.52", "H15–C(l) 2.89"], "structure_Å": "Ir1 0.00 0.00 0.67; C2 0.66 1.29 2.27; H3 0.66 2.34 1.95; H4 1.61 0.94 2.68; C5 -0.56 0.67 2.66; H6 -0.54 -0.16 3.37; H7 -1.48 1.25 2.68; C8 -0.60 -2.51 1.66; H9 -1.30 -2.30 2.48; C10 -0.28 -3.95 1.43; H11 -0.49 -4.63 2.27; C12 1.11 -3.99 0.86; H13 1.69 -4.88 1.14; C14 1.77 -2.66 1.09; H15 2.63 -2.72 1.77; C16 0.69 -1.74 1.65; H17 0.99 -1.37 2.64; Ir(s) -0.21 1.29 -1.57; Ir(s) 0.32 -1.42 -1.55; Ir(s) 2.21 0.36 -0.83; Ir(s) -2.40 0.77 -0.15; Ir(s) -1.85 -1.94 -0.06; Ir(s) -1.46 -4.57 -0.16; Ir(s) 0.88 -4.12 -1.36; Ir(s) 2.74 -2.31 -0.79; O(l) -2.79 3.22 2.94; C(l) -0.58 -7.10 1.76; C(l) 4.91 -0.94 1.75"}, "notes": ["Some of the clean face's values are from a cell of another width."], "doubts": ["Some of these results are doubtful; see the notes after them."], "notes_on_the_results": {"doubts": ["Ir(C2H4)(Cp)* has a ring that lies on the surface, and holds its Ir by only one carbon, so it's well on the way to splitting.", "Ir(C2H4)(Cp)* on the clean face has a ring that lies on the slab, and holds its Ir by only one carbon, so it's well on the way to splitting."]}, "run_times": ["a search for a fragment's layers with the learned potential PET-MAD (196 atoms): 5,091 s on 16 vCPUs (AMD EPYC).", "anneals by molecular dynamics, and relaxations with a learned potential, and not DFT (136 atoms): 164 s on one shared H100.", "relaxations with a learned potential, and not DFT, 2 runs (136 to 153 atoms): 2 s each on one shared H100.", "rev-vdW-DF2 relaxation of a slab in our DFT code, 8 runs (136 to 153 atoms): 426 to 1,382 s each on 16 vCPUs (AMD EPYC, Intel Xeon).", "rev-vdW-DF2 single point on a slab in our DFT code, with a search for lower electronic states, 3 runs (136 to 153 atoms): 74 to 1,524 s each on 16 vCPUs (AMD EPYC, Intel Xeon).", "a search for a fragment's poses with the learned potential PET-MAD (137 atoms): 1,819 s on 16 vCPUs (Intel Xeon).", "a search for a fragment's poses among spectators with the learned potential PET-MAD (153 atoms): 1,151 s on 16 vCPUs (Intel Xeon).", "r²SCAN+rVV10 single point on a slab in our DFT code, with a search for lower electronic states, 2 runs (136 to 153 atoms): 289 to 890 s each on 16 vCPUs (AMD EPYC, Intel Xeon).", "optB88-vdW single point on a slab in our DFT code, with a search for lower electronic states, 2 runs (136 to 153 atoms): 98 to 115 s each on 16 vCPUs (AMD EPYC).", "RPBE single point on a slab in our DFT code, with a search for lower electronic states, 2 runs (136 to 153 atoms): 69 to 84 s each on 16 vCPUs (AMD EPYC).", "rev-vdW-DF2 force constants of an adsorbate by finite differences in our DFT code, 3 runs (153 atoms): 1,362 to 4,673 s each on 16 vCPUs (AMD EPYC, Intel Xeon)."]}